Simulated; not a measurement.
{"step": "MoOCl4* + H* → MoOCl3* + HCl*", "face": "β-Mo₂N(001)", "about": "Part of a network of reactions for the thermal atomic layer deposition of Mo2N on itself. The slab was cut from the crystal at rev-vdW-DF2's lattice (a = 4.244, c = 7.987 Å), and is 10.3 Å thick, with its lowest 67% of atoms held and Mo and N outermost. In rev-vdW-DF2 it had the lowest surface energy of 12 endings with the film's own formula, of 8 low-index faces that aren't polar, each in its smallest cell. In rev-vdW-DF2's tests of this slab with Cl, CO and an adatom, a finer k-mesh than the energies' moved an energy of adsorption by up to 0.03 eV (1.3%), a wider cell (where the site was the same) by 0.01 eV (0.4%), and more held layers by 0.01 eV (0.6%), where the percentages are of those energies' mean size. In rev-vdW-DF2 3.5% of the bulk crystal's phonon modes are imaginary, down to 125i cm⁻¹, so it may distort, though this slab didn't. By that functional's static energies this ending would take up more N wherever the film is stable, so a lone fragment here binds to a face that would probably be partly covered. Vibrations are taken on a rigid slab, so by the reduced mass the stretch of a bond to one of its N, other than H's, can be a quarter or more too low. The film is taken to be this form of the crystal, though it may grow in another, or be amorphous.", "method": "Plane-wave PAW DFT in our DFT code. rev-vdW-DF2 made the structures and vibrations, from starts that learned potentials proposed, and r²SCAN+rVV10, optB88-vdW and RPBE are single points on those structures. optB88-vdW is close kin to rev-vdW-DF2, so their agreement shows little, and RPBE has no dispersion, so it binds large fragments too weakly. A star marks what is adsorbed. Each fragment is alone in its cell on a clean face, where a film that grows is crowded and rough. Energies are electronic, with no zero-point energy unless they say so. The slab is Mo72N36, with its lowest 72 atoms held, in a cell of 1.08 nm² by 27.5 Å, with a dipole correction. Its k-mesh is 2×2 shifted for structures and 3×3 shifted for energies, which are extrapolated from a Gaussian smearing of 0.2 eV. Each energy had a search for lower electronic states. rev-vdW-DF2's also tested for a magnet, and the other methods have spin only where it found one. Wavenumbers are with the slab held still, so by the reduced mass the stretch of a bond to one of its atoms is too low, by up to about half where that atom is much the lighter. Reactants and products are each at their lowest found, and apart, from runs that aren't among those timed here. For a metal complex that any cycle doses, a whole silane, H2, O2, O3 and N2O, that is only among the forms in which it lands from the gas. Atoms count as bonded within 1.22 times the sum of their covalent radii plus 0.1 Å, and hollows of different stacking aren't told apart.", "search": "The learned potential PET-MAD began 36 scans and 80 guesses with the bonds half made, and refined the lowest. Another learned potential climbed from 32 copies of the lowest tops. DFT tried 1 of the lowest paths, and a lower one may exist. Moves between sites and conformers are taken to be faster than the step. One calculator jumped between all these structures, which is the likely cause of any warning on its trajectory's energy.", "known_errors": ["Against 15 barriers of small molecules on Ru, Rh, Ir and NiAl, derived from measurements (three are those of functionals that match molecular beams, one of them RPBE), the mean absolute error was 0.41 eV (46% of the mean size) in rev-vdW-DF2, 0.50 (55%) in r²SCAN+rVV10, 0.35 (39%) in optB88-vdW and 0.16 (18%) in RPBE. On average rev-vdW-DF2 put the 7 from the gas 0.56 eV (77%) too low, the 5 splittings on the surface 0.29 eV (31%) too low and the 3 recombinations 0.28 eV (22%) too high. In rev-vdW-DF2, 29 differences between them of over 0.2 eV (0.87 on average) were 58% off, and 86% had the right sign. So rev-vdW-DF2 missed our pass mark (0.2 eV and 25%, with differences under 50% off and 85% right in sign). RPBE met it. Trends between faces are barely tested. No measured case had a halogen, a precursor or a large ligand, or was on Mo or a silicide.", "In all 26 whole reactions that were checked against tabulated enthalpies (of metal halides, carbonyls and RuO₄), all four methods put the way from the gaseous precursor to the film too far uphill, by a mean 1.6 to 1.9 eV a molecule (47% to 57% of the mean size). Their spread doesn't show this error, and how it's shared among the steps is unknown.", "A random 162 steps were searched again on PET-MAD alone, about three times as hard and from another seed. In rev-vdW-DF2 its top was over 0.1 eV lower (about 14% of a typical barrier) in 24, and that much higher in 11. Only 10 of the lower ones were converged saddles that lead to the products, and those were at most 0.5 eV lower.", "As a test of the program alone, VASP made r²SCAN+rVV10 single points on the same structures for 1099 steps of smaller fragments without spin. Its barriers differed from our DFT code's by a mean 0.004 eV (0.6% of their mean size), and by at most 0.03."], "outcome": "On the lowest proposed path DFT couldn't converge this step's saddle, so the barrier is only an estimate, which may be too high or too low. The top is no stationary point: DFT relaxed it with its reacting coordinates held where PET-MAD's path was highest, and with springs on any other bond within the adsorbate that was about to part. ", "reaction_energy_eV": {"rev-vdW-DF2": 1.03, "r²SCAN+rVV10": 1.09, "optB88-vdW": 0.99, "RPBE": 1.03, "range": "0.10 eV, 10% of their mean size (0.10 eV without RPBE)", "signs": "agree"}, "in_rev-vdW-DF2": {"apart": {"MoOCl4*": "Mo to 4 Mo; Cl to 1 Mo (×3); O to 1 Mo", "H*": "H to 4 Mo", "MoOCl3*": "Mo to 4 Mo; Cl to 1 Mo (×3); O to 1 Mo", "HCl*": "Cl to 1 Mo"}, "at_the_top": {"bonds_to_the_slab_Å": {"Mo1–Mo(s)": [2.74, 2.89, 2.9, 2.97], "Cl2–Mo(s)": [2.79], "Cl3–Mo(s)": [2.48], "Cl4–Mo(s)": [2.48], "Cl5–Mo(s)": [2.48], "O6–Mo(s)": [2.01]}, "own_bonds_Å": {"Mo1–Cl3": 2.43, "Mo1–Cl4": 2.42, "Mo1–Cl5": 2.49, "Mo1–O6": 1.83, "Cl2–H7": 1.27}, "bader_charge_e": -1.39, "bader_charges_e": {"Mo1": 1.24, "Cl2": -0.27, "Cl3": -0.56, "Cl4": -0.55, "Cl5": -0.59, "O6": -0.93, "H7": 0.29}, "work_function_eV": {"clean": 4.15, "with_it": 4.21}, "d_band_centre_of_the_bonded_atoms_when_clean_eV": -0.29, "largest_move_of_a_slab_atom_Å": 0.14, "wavenumbers_cm-1": "433i 206i 56 66 88 92 98 117 144 152 179 187 202 206 247 256 286 292 412 682 2948", "structure_Å": "Mo1 0.00 0.00 1.76; Cl2 4.29 4.40 2.48; Cl3 -1.77 -1.61 2.21; Cl4 1.62 1.74 2.17; Cl5 -1.74 1.71 2.28; O6 1.26 -1.33 1.85; H7 4.31 5.59 2.95; Mo(s) -1.61 -1.45 -0.26; Mo(s) 1.38 1.50 -0.29; Mo(s) -1.56 1.47 -0.19; Mo(s) 1.32 -1.45 -0.15; Mo(s) 4.38 4.53 -0.31"}}, "run_times": ["a search for a fragment's poses with the learned potential PET-MAD (114 atoms): 1,394 s on 16 vCPUs (AMD EPYC).", "a search for a step's saddles with the learned potential PET-MAD (115 atoms): 5,665 s on 16 vCPUs (Intel Xeon).", "rev-vdW-DF2 search for a saddle and its ends in our DFT code, with the learned potential PET-MAD choosing the steps (115 atoms): 14,276 s on 16 vCPUs (Intel Xeon).", "rev-vdW-DF2 relaxation of a slab in our DFT code (108 atoms): 56 s on 16 vCPUs (AMD EPYC).", "rev-vdW-DF2 single point on a slab in our DFT code, with a search for lower electronic states, 3 runs (108 to 115 atoms): 31 to 1,487 s each on 16 vCPUs (AMD EPYC, Intel Xeon).", "r²SCAN+rVV10 single point on a slab in our DFT code, with a search for lower electronic states, 2 runs (108 to 115 atoms): 227 to 339 s each on 16 vCPUs (AMD EPYC, Intel Xeon).", "optB88-vdW single point on a slab in our DFT code, with a search for lower electronic states, 2 runs (108 to 115 atoms): 95 to 155 s each on 16 vCPUs (Intel Xeon).", "RPBE single point on a slab in our DFT code, with a search for lower electronic states, 2 runs (108 to 115 atoms): 122 to 233 s each on 16 vCPUs (Intel Xeon).", "searches for saddles and their ends with a learned potential, and not DFT (115 atoms): 35 s on one shared H100.", "rev-vdW-DF2 force constants of an adsorbate by finite differences in our DFT code, 2 runs (115 atoms): 570 to 665 s each on 16 vCPUs (AMD EPYC)."]}